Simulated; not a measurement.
{"formula": "Mg2Rh5InSi2", "space_group": "P4/mbm", "property": "orbital make-up of the electronic states", "method": {"name": "r²SCAN, with Löwdin's projections of the states", "program": "our DFT code", "known_error": "In our tests on 61 crystals, our DFT code and VASP agreed within 0.05 eV on a centre and 1 point on a share nine times in ten, but another choice of orbitals often changes a share by 10 to 60% of itself, and typically moves a centre by 0.1 eV, or by 0.3 for an early metal's d and 0.7 for a metal's p."}, "notes": ["Our DFT code projects the states on free atoms' orbitals, made orthogonal by Löwdin's method, and our own script averages over energy, so counts and shares are approximate.", "A shell's centre is the mean energy of the middle 80% of its filled states, over all its element's atoms, and its marks are the means around their 10% and 90% points. Its count includes its share of the bonds, so a formally empty shell has one too.", "Energies are from the Fermi level, and states are counted down to −12 eV, or −17 for In 5s, In 5p and Si 3p. A shell may have gaps between its marks, so its centre is a mean and needn't be a level. Weight in a distant band can pull a mark far out, and the centre too.", "Densities of states are of both spins, and are converged to about 5%, except beside narrow peaks and in dips. Those at the Fermi level are averaged over about 0.1 eV, so beside a steep edge they take in its tail.", "The rest of the states lies in shells that aren't named, such as most elements' outer s, or in no orbital, as between the atoms. Most metals' empty p shells aren't projected on, so their neighbours' counts and shares take in part of that weight.", "These states are calculated without spin–orbit coupling, which would split In 5p."], "structure": {"cell": {"a": 9.591, "c": 3.321}, "sites": [["Mg", "4g", 0.172, 0.672, 0], ["Rh", "2c", 0, 0.5, 0.5], ["Rh", "8j", 0.0735, 0.2122, 0.5], ["In", "2a", 0, 0, 0], ["Si", "4g", 0.3727, 0.8727, 0]], "relaxed_in": "r²SCAN", "starting_structure": "a calculated one from the Alexandria database"}, "values": {"filled_shells": {"Rh 4d": {"electrons_per_atom": 8.6, "centre_eV": -2.71, "lower_mark_eV": -5.1, "upper_mark_eV": -1.1}, "In 5s": {"electrons_per_atom": 1.1, "centre_eV": -6.5, "lower_mark_eV": -7.9, "upper_mark_eV": -3.5}, "In 5p": {"electrons_per_atom": 2.2, "centre_eV": -3.38, "lower_mark_eV": -6.5, "upper_mark_eV": -0.9}, "Si 3p": {"electrons_per_atom": 2.8, "centre_eV": -4.63, "lower_mark_eV": -6.4, "upper_mark_eV": -1.5}}, "states_at_the_fermi_level_per_eV_per_atom": 0.29, "mean_states_per_eV_per_atom_in_ranges_from_the_fermi_level": {"−1.5 to 0 eV": 0.66, "−0.3 to 0 eV": 0.29, "0 to 0.3 eV": 0.27, "0 to 1.5 eV": 0.34}, "shares_at_the_fermi_level_percent": {"Rh 4d": 60, "Si 3p": 12, "In 5p": 11, "In 5s": 1, "the rest": 17}, "states_at_the_fermi_level_per_eV_per_atom_of_its_element": {"Rh 4d": 0.35, "In 5s": 0.024, "In 5p": 0.31, "Si 3p": 0.17}}, "ground_state": {"method": "r²SCAN", "program": "our DFT code", "energy_above_hull_meV_per_atom": 6, "magnetic_order": "none"}, "notes_on_the_results": {"notes": ["Within 1.5 eV of the Fermi level the density of states, per eV and atom and averaged over about 0.1 eV, is highest (1.49) at the lower end of that range. Within 1.5 eV of the Fermi level it is lowest (0.22) at +0.40 eV."]}, "run_times": {"this_property": ["Our DFT code, r²SCAN single point with density of states (20 atoms, 176 k-points, 980-point k-mesh for the density of states): 40 s on 16 vCPUs (AMD EPYC)."]}}